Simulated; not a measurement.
{"formula": "Ti2Cu3Si", "space_group": "P6_3/mmc", "property": "relaxed structure and formation energy", "method": {"name": "r²SCAN", "program": "dft", "known_error": "On alloys and other crystals with few anions or none in our tests, it missed measured formation enthalpies by 0.05 eV per atom and volumes by 1.5% on average. Its competing phases and elements may have used any of our builds. Put on one zero, their energies agreed within 0.13 meV per atom in nine of ten, but about one magnetic run in fifty ended in another state."}, "notes": ["A learned potential took the relaxation's first steps, and DFT finished it. No distortion of lower symmetry was looked for, except any that an order of spins or orbitals brings, so the crystal may be unstable against one.", "The hull is built from a list of measured and predicted phases of these elements, in the same method. Most of those were relaxed by a learned potential and then loosely by DFT, which in a few left the potential's cell as it was.", "In our tests the cohesive energies of 22 transition metals missed by 0.4 eV per atom on average, and a compound carries its elements' errors in proportion.", "The states at the Fermi level are averaged over about 0.1 eV.", "The formation energy is relative to ω-Ti (lower in r²SCAN than its usual form), fcc Cu and diamond Si.", "Our list of phases has no other structure of this formula, so none was compared.", "r²SCAN can give a metal moments that are too large, or that the real one lacks, and can choose the wrong order."], "values": {"formation_energy_eV_per_atom": -0.371, "energy_above_hull_meV_per_atom": 11, "cohesive_energy_eV_per_atom": 4.66, "band_gap_eV": 0.0, "states_at_fermi_level_per_eV_per_atom": 0.42, "unenhanced_sommerfeld_coefficient_mJ_per_K2_per_mol_of_atoms": 0.99, "density_g_per_cm3": 6.56, "volume_Å3_per_atom": 13.26, "magnetic_order": "ferromagnetic", "kind_of_order_is_decided_in_this_method": true, "net_moment_μB_per_formula_unit": 2.7, "dimensions_of_bonding": 3, "is_polar": false, "nearest_neighbours_Å": {"Cu–Cu": 2.4, "Cu–Si": 2.41, "Ti–Cu": 2.77}, "neighbours": {"Ti": "9 Cu (3 at 2.77 and 6 at 2.84 Å), 3 Si at 2.85 Å and 4 Ti (1 at 2.94 and 3 at 2.96 Å)", "Cu": "4 Cu (2 at 2.40 and 2 at 2.47 Å), 2 Si at 2.41 Å and 6 Ti (2 at 2.77 and 4 at 2.84 Å) [icosahedron]", "Si": "6 Cu at 2.41 Å and 6 Ti at 2.85 Å [icosahedron]"}, "shortest_distances_of_other_pairs_Å": {"Si–Si": 3.88}, "lowest_mixture_of_other_formulas": [{"formula": "Ti5Si3", "space_group": "P6_3/mcm", "share_of_atoms": 0.444, "formation_energy_eV_per_atom": -0.802, "structure_is_from": "the Materials Project"}, {"formula": "TiCu4", "space_group": "Pnma", "share_of_atoms": 0.278, "formation_energy_eV_per_atom": -0.091, "structure_is_from": "the Materials Project"}, {"formula": "Cu", "share_of_atoms": 0.278}], "energy_above_that_mixture_meV_per_atom": 11}, "structure": {"cell": {"a": 4.868, "c": 7.753}, "sites": [["Ti", "4f", "1/3", "2/3", 0.0603], ["Cu", "6h", 0.8307, 0.6614, 0.25], ["Si", "2a", 0, 0, 0]], "relaxed_in": "r²SCAN", "before_relaxation": {"source": "a calculated one from the Alexandria database", "space_group": "P6_3/mmc", "cell": {"a": 4.904, "c": 7.821}, "sites": [["Ti", "4f", "1/3", "2/3", 0.0586], ["Cu", "6h", 0.8304, 0.6608, 0.25], ["Si", "2a", 0, 0, 0]]}}, "run_times": {"relaxation_and_ground_state": ["The learned potential PET-MAD, first guess at the structure, which DFT may not use (12 atoms): 11 s on 4 vCPUs (Intel Xeon).", "r²SCAN single point, 6 runs (12 atoms): from 7 s (320 k-points, light settings) to 20 s (8×8×8 k-mesh, spin-polarised, light settings) on 4 vCPUs (AMD EPYC), summing to 83 s.", "r²SCAN single point, 8 runs (spin-polarised): from 11 s (12 atoms, 700 k-points) to 51 s (48 atoms, 80 k-points, light settings) on 16 vCPUs (AMD EPYC), summing to 3.5 min.", "r²SCAN relaxation, 4 runs (spin-polarised): from 11 s (12 atoms, 320 k-points, 6 steps) to 36 s (24 atoms, 128 k-points, 5 steps) on 16 vCPUs (AMD EPYC), summing to 89 s.", "r²SCAN single point (12 atoms, 320 k-points, spin-polarised, light settings): 1.8 min on 4 vCPUs (AMD EPYC).", "r²SCAN single point (24 atoms, 160 k-points, spin-polarised, light settings): 29 s on 16 vCPUs (AMD EPYC).", "r²SCAN single point with band energies (12 atoms, 700 k-points, bands at 138 k-points, spin-polarised): 21 s on 16 vCPUs (AMD EPYC).", "Together these used 1.8 vCPU-hours."]}}